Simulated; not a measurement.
{"formula": "Na2MgHfO4", "space_group": "P2/m", "property": "effective masses", "method": {"name": "r²SCAN without spin–orbit coupling or phonons, as the bare bands' conductivity masses, averaged over each edge's carriers at 300 K", "program": "Our DFT code and BoltzTraP2 26.3.1", "known_error": "In our tests against HSE06 with spin–orbit coupling, r²SCAN's mean masses were 8% off for the electrons of 12 semiconductors and 13% off for the holes of nine, which were mostly too light."}, "notes": ["A carrier's mass is the harmonic mean over directions.", "The distance to the next band is the least at one k-point, among the states within 0.1 eV of the edge.", "The remaining notes are on the crystal's structure and ground state.", "The gap in r²SCAN is typically 20 to 30% too narrow, by our tests."], "values": {"electron_mass_mₑ": 1.2, "electron_masses_by_direction_mₑ": {"along b": 0.49, "at 9° from [101]": 2.2, "at 12° from [10−1]": 11}, "electron_density_of_states_mass_mₑ": 2.1, "effective_density_of_conduction_states_at_300_K_per_cm3": 7.5e+19, "conduction_bottom_at": "Γ", "distance_to_the_next_conduction_band_eV": 0.65, "hole_mass_mₑ": 2.5, "hole_masses_by_direction_mₑ": {"along a": 1.0, "along b": 5.9, "normal to the ab plane": 13}, "hole_density_of_states_mass_mₑ": 5.1, "effective_density_of_valence_states_at_300_K_per_cm3": 2.9e+20, "valence_top_at": "Γ", "distance_to_the_next_valence_band_eV": 0.02}, "structure": {"cell": {"a": 5.396, "b": 3.154, "c": 5.695, "beta": 108.44}, "sites": [["Na", "1a", 0, 0, 0], ["Na", "1e", 0.5, 0.5, 0], ["Mg", "1f", 0, 0.5, 0.5], ["Hf", "1g", 0.5, 0, 0.5], ["O", "2m", 0.2418, 0, 0.7017], ["O", "2n", 0.2728, 0.5, 0.2922]], "relaxed_in": "r²SCAN", "starting_structure": "a calculated one, made by putting other elements into a structure from the Materials Project or the Crystallography Open Database and relaxing it with the learned potential PET-OMat"}, "ground_state": {"method": "r²SCAN", "program": "our DFT code", "energy_above_hull_meV_per_atom": 39, "magnetic_order": "none"}, "repeats": [{"of": "a calculation of effective masses", "report": ["Carrier masses, on the structure that our DFT code relaxed, by BoltzTraP2 on VASP's bands in r²SCAN without spin–orbit coupling, whose gap is 4.57 eV. They are averaged over the carriers in all of a band edge's valleys at 300 K, with one relaxation time.", "Electrons, whose edge lies at Γ: 0.49 mₑ along b, 2.07 at 8° from [101] and 11.4 at 11° from [10−1], with a harmonic mean of 1.16. Their density-of-states mass, with all bands and valleys, is 2.04 mₑ. At the edge's own wavevector, the next band lies 0.71 eV higher. Among the states within 0.1 eV of the edge, that vertical distance is no smaller.", "Holes, whose edge lies at Γ: 1.11 mₑ along a, 5.96 along b and 11.3 normal to the ab plane, with a harmonic mean of 2.59. Their density-of-states mass, with all bands and valleys, is 5.23 mₑ. At the edge's own wavevector, the next band lies 0.09 eV lower. Among the states within 0.1 eV of the edge, that vertical distance falls to about 0.01 eV.", "Each run chooses its own uniform k-mesh, which here has 560 points, so part of any difference from another run may be the mesh's."], "run_times": {"this_calculation": ["BoltzTraP2, band interpolation and Boltzmann transport (8 atoms, 4 bands, 679 irreducible k-points): 12 s on 4 vCPUs (AMD EPYC)."]}}], "run_times": {"this_property": ["Our DFT code, r²SCAN single point with band energies, 4 runs (8 atoms, 96 k-points): from 7 s (bands at 1 k-point) to 12 s (bands at 286 k-points) on 4 vCPUs, summing to 40 s.", "Our DFT code, r²SCAN single point with band energies, 2 runs (8 atoms, 96 k-points, bands at 320 k-points): 6 to 8 s each on 16 vCPUs (Intel Xeon).", "BoltzTraP2, band interpolation and Boltzmann transport (8 atoms, 4 bands, 676 irreducible k-points): 13 s on 4 vCPUs (AMD EPYC).", "Together these used 7.3 vCPU-minutes."]}}